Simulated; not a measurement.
{"formula": "YCu2GaAl", "space_group": "P4/nmm", "property": "plasma frequency and Fermi velocity", "method": {"name": "r²SCAN", "program": "The DFT code and BoltzTraP2 26.3.1", "known_error": "In our tests on 28 metals, its plasma frequencies missed the measured ones by 13% in the median and were mostly too high, most of all in the magnets Fe and FeSn, at 1.7 and 2.6 times the measured."}, "notes": ["BoltzTraP2 interpolated the bands from 765 irreducible k-points. The sums over the Fermi surface are at 300 K, without spin–orbit coupling. The plasma frequency is Drude's, unscreened. All electrons are taken to have one mean free path λ, which isn't calculated. Correlations that make electrons heavier are left out."], "values": {"plasma_frequency_eV": 5.92, "rms_fermi_velocity_1e5_m_per_s": 7.07, "resistivity_times_mean_free_path_1e-16_ohm_m2": 10.5, "lowest_plasma_frequency_eV": 5.84, "highest_plasma_frequency_eV": 5.96, "resistivity_times_mean_free_path_along_best_axis_1e-16_ohm_m2": 9.83, "resistivity_times_mean_free_path_along_worst_axis_1e-16_ohm_m2": 12.2}, "structure": {"origin_choice": 2, "cell": {"a": 4.084, "c": 10.141}, "sites": [["Y", "2c", 0.25, 0.25, 0.2439], ["Cu", "2a", 0.75, 0.25, 0], ["Cu", "2c", 0.25, 0.25, 0.6361], ["Ga", "2c", 0.25, 0.25, 0.8706], ["Al", "2b", 0.75, 0.25, 0.5]], "relaxed_in": "r²SCAN", "starting_structure": "a calculated one from the Open Quantum Materials Database"}, "ground_state": {"method": "r²SCAN", "program": "dft", "energy_above_hull_meV_per_atom": 13, "magnetic_order": "none"}, "notes_on_the_results": {"notes": ["The plasma frequency is 5.96 eV in the ab plane and 5.84 along c, with a root mean square of 5.92. On their own k-mesh, these sums have 0.45 states per eV and atom at the Fermi level.", "The resistivity times λ is 9.83 × 10⁻¹⁶ Ω m² in the ab plane and 12.2 along c, with a harmonic mean of 10.5."]}, "run_times": {"this_property": ["r²SCAN single point with band energies (10 atoms, 256 k-points, bands at 56 k-points): 18 s on 4 vCPUs (AMD EPYC).", "r²SCAN single point with band energies, 6 runs (10 atoms, 256 k-points): from 8 s (bands at 135 k-points) to 16 s (bands at 765 k-points) on 16 vCPUs (AMD EPYC), summing to 69 s.", "BoltzTraP2, band interpolation and Boltzmann transport, 4 runs (10 atoms, 7 bands): from 7 s (135 irreducible k-points) to 11 s (765 irreducible k-points) on 4 vCPUs (Intel Xeon), summing to 36 s.", "Together these used 22 vCPU-minutes."]}}